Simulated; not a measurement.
{"formula": "BaYCuTe3", "space_group": "Cmcm", "property": "point defect", "of": {"defect": "Cu vacancy"}, "method": {"name": "HSE06 supercell at one k-point, with the atoms held where r²SCAN+rVV10 left them after a search in PBEsol, and corrected for its size", "program": "VASP 6.6.1, with our DFT code for the band gap and the permittivities, and pydefect 0.10.1 for the correction"}, "notes": ["Charges from +1 to −1 were calculated, in a supercell of 48 atoms whose images lie 9.9 Å apart. There, at one mean-value k-point, away from Γ, VASP relaxed seven defect structures with PBEsol, and then, with r²SCAN+rVV10, the best at each charge that the defect held. A relaxation stops, often at its first step in the second functional, once it is predicted to gain under 4 meV more in the first or 8 meV in the second, and that gain is counted. One that runs out of steps may have up to 50 meV left. The size correction (after Kumagai and Oba) uses a static permittivity of 13.5 to 17.6 by axis.", "A shallow level's depth isn't the hybrid's own, since the model takes its mass and permittivity from the study in r²SCAN.", "The remaining notes are on the crystal's structure and ground state.", "r²SCAN+rVV10 puts Cu's and Ag's filled d levels too high, so such a compound's gap is typically 0.6 to 1.1 eV too narrow, and can close.", "With spin–orbit coupling a gap in r²SCAN+rVV10 is usually too narrow, so it needn't be nearer the real one than the gap without."], "caution": "Some of these results are doubtful; see the notes after them.", "structure": {"cell": {"a": 4.41, "b": 14.79, "c": 11.355}, "sites": [["Ba", "4c", 0, 0.2507, 0.25], ["Y", "4a", 0, 0, 0], ["Cu", "4c", 0, 0.5334, 0.25], ["Te", "4c", 0, 0.9306, 0.25], ["Te", "8f", 0, 0.3625, 0.5613]], "relaxed_in": "r²SCAN+rVV10", "starting_structure": "a measured one from the Crystallography Open Database"}, "values": {"host_band_gap_eV": 1.16, "stable_charges": [0, -1], "transition_levels": [{"charges": "0/-1", "above_valence_band_eV": 0.02, "below_conduction_band_eV": 1.14, "kind": "shallow acceptor"}]}, "ground_state": {"method": "r²SCAN+rVV10", "program": "our DFT code", "energy_above_hull_meV_per_atom": 0, "magnetic_order": "none"}, "notes_on_the_results": {"notes": ["VASP then ran HSE06 on two of the defect's structures and on the perfect cell, with the atoms held. Those are the states that were stable in r²SCAN or might become so, and the hybrid hasn't tested any other charge. The valence-band top is the perfect cell's highest level, moved by r²SCAN's step from its k-point to the true top, and the gap of 1.2 eV is HSE06's by our DFT code. These values leave out spin–orbit coupling, which narrows the ground state's gap by 0.19 eV.", "As the Fermi level rises through the gap, the defect's charge goes from 0 to −1. (0/−1) is shallow: no deeper state of its hole was found, and a hydrogen-like model with a calculated band mass of 0.41 free-electron masses binds it by roughly 0.023 eV. No positive state was found to be stable in the gap.", "Counting from the valence-band top, the study from r²SCAN+rVV10's energies, in the same gap, has (0/−1) shallow, about 0.023 eV from the valence-band top by a hydrogen-like model.", "At a charge of −1, its 4 nearest Te (at first 2.64 to 2.68 Å away) move about 0.1 Å outwards.", "In HSE06 some of the charge is in a band at a charge of 0, so that state is left out.", "These further numbers aren't settled. A state at a charge of 0 isn't counted, since some of the charge is in a band. If it is counted, then by HSE06's own states, at 0 and −1, (0/−1) lies 0.08 eV inside the valence band. The energy of so spread a hole depends on the cell. At its one k-point, the perfect crystal's highest filled level lies 0.28 eV below the valence-band top, and the hole gains up to 0.09 eV by exchange with itself."], "on_the_method": {"known_error": "This sort of defect wasn't checked systematically, but donors' levels deeper than 0.1 eV were 0.3 eV from measured ones on average, and anion vacancies' 0.5 eV."}}, "run_times": {"this_property": ["Our DFT code, r²SCAN single point, 2 runs (12 atoms): 10 s (24 k-points) and 18 s (120 k-points) on 4 vCPUs (AMD EPYC).", "Our DFT code, r²SCAN single point with band energies (12 atoms, 80 k-points, bands at 82 k-points): 15 s on 16 vCPUs (AMD EPYC).", "Our DFT code, r²SCAN single point with band energies (12 atoms, 80 k-points, bands at 17 k-points): 11 s on 4 vCPUs (AMD EPYC).", "Our DFT code, HSE06 single point with band energies (12 atoms, 48 k-points, bands at 1 k-point): 3.0 min on 16 vCPUs (AMD EPYC).", "Our DFT code, HSE06 single point (12 atoms, 48 k-points): 2.6 min on 16 vCPUs (AMD EPYC).", "Our DFT code, r²SCAN single point with band energies (12 atoms, 81 k-points, bands at 4 k-points): 20 s on 4 vCPUs (AMD EPYC).", "Our DFT code, r²SCAN DFPT Γ-point phonons, permittivity and Born charges with their ground state (12 atoms, 80 k-points, 605-point k-mesh for the density and further k-points of its own for the field's response): 2.7 min on 16 vCPUs (AMD EPYC).", "pydefect, finite-size charge corrections, 7 runs: 2 to 4 s each on 4 vCPUs (AMD EPYC), summing to 23 s.", "Its runs, timed or not, include those on the perfect crystal, and the semilocal search for the defect's structures."]}}